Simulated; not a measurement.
{"formula": "Mn3SeI7", "space_group": "P3m1", "property": "band gap", "method": {"name": "HSE06, without phonons or spin–orbit coupling", "program": "dft", "known_error": "In our tests HSE06 and r²SCAN disagreed on which magnets are half-metals, as on Co₂MnSi and Co₂FeSi, and we have no test of one spin's gap against measurement."}, "notes": ["HSE06 exaggerates a metal's splitting of the spins, and can make a half-metal of one that really has no such gap, or no moments.", "The calculation keeps the crystal's symmetry, so it could miss a gap that needs orbitals or charges to order, or atoms to pair.", "The remaining notes are on the crystal's structure and ground state.", "r²SCAN+U+rVV10 can choose the wrong magnetic order, or give one to a crystal that really has none."], "caution": "The crystal's structure or ground state is in some doubt; see the notes after the results.", "values": {"band_gap_eV": 0.0, "gap_of_one_spin_eV": 2.94, "sizes_of_the_largest_moments_within_atomic_spheres_μB": {"Mn": 4.29, "Se": 0.47, "I": 0.13}}, "structure": {"cell": {"a": 8.029, "c": 6.319}, "sites": [["Mn", "3d", 0.1599, 0.8401, 0], ["Se", "1a", 0, 0, 0.2046], ["I", "1b", "1/3", "2/3", 0.7539], ["I", "3d", 0.5013, 0.4987, 0.2497], ["I", "3d", 0.8353, 0.1647, 0.7293]], "relaxed_in": "r²SCAN+U+rVV10 (U = 1.7 eV on Mn)", "starting_structure": "a calculated one, made by putting other elements into a structure from the Materials Project or the Crystallography Open Database and relaxing it with the learned potential PET-OMat"}, "ground_state": {"method": "r²SCAN+U+rVV10", "program": "dft", "energy_above_hull_meV_per_atom": 158, "band_gap_eV": 0.0, "band_gap_with_spin_orbit_eV": 0.0, "magnetic_order": "ferromagnetic"}, "notes_on_the_results": {"notes": ["It is a half-metal in HSE06: the minority spin has a gap of 2.94 eV, with the Fermi level about 0.3 eV above the gap's lower edge.", "In r²SCAN+U+rVV10 it is a half-metal too.", "The remaining notes are on the crystal's structure and ground state.", "The crystal comes out as a metal with its U, which suits insulators: a U favours moments, and an order of charges or orbitals that would open a gap can be missed."]}, "run_times": {"this_property": ["HSE06 single point with band energies (11 atoms, 60 k-points, bands at 9 k-points, spin-polarised): 8.1 min on 16 vCPUs (Intel Xeon).", "HSE06 single point with band energies (11 atoms, 60 k-points, bands at 9 k-points, spin-polarised): 3.3 min on 32 vCPUs (Intel Xeon).", "PBEsol+U single point, 2 runs (11 atoms, 9 k-points, spin-polarised): 12 to 13 s each on 4 vCPUs (Intel Xeon).", "PBEsol+U search for the lowest filling of the orbitals (11 atoms, 9 k-points, spin-polarised, light settings): 16 s on 4 vCPUs (Intel Xeon).", "Together these used 4.0 vCPU-hours."]}}